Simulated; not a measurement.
{"formula": "SrCu2GeS4", "space_group": "Pmn2_1", "property": "Bader charges", "method": {"name": "r²SCAN, with Bader's analysis of the density", "program": "our DFT code", "known_error": "In our tests on over 100 crystals, our DFT code's and VASP's mean charges of an element differed by 0.01 e in the median, and by about 0.3 e at most, in perchlorates, where our DFT code's match a calculation with all the electrons."}, "notes": ["A Bader charge is not an oxidation state: in a salt it's usually smaller, and in an alloy it also counts how the atoms share the space.", "Our own script averages the atoms' charges, and gives any maximum of the density on a bond between two like atoms of a non-metal or metalloid to those atoms.", "The remaining notes are on the crystal's structure and ground state.", "r²SCAN puts Cu's and Ag's filled d levels too high, so such a compound's gap is typically 0.6 to 1.1 eV too narrow, and can close."], "structure": {"cell": {"a": 8.662, "b": 6.229, "c": 6.295}, "sites": [["Sr", "2a", 0, 0.246, 0], ["Cu", "4b", 0.2502, 0.6912, 0.0043], ["Ge", "2a", 0, 0.8006, 0.4914], ["S", "2a", 0, 0.1542, 0.54], ["S", "2a", 0, 0.7625, 0.137], ["S", "4b", 0.1993, 0.6431, 0.6486]], "relaxed_in": "r²SCAN", "starting_structure": "a calculated one from the Alexandria database"}, "values": {"mean_charges_e": {"Sr": 1.57, "Cu": 0.51, "Ge": 1.39, "S": -1.0}, "mean_basin_volumes_Å3": {"Sr": 19.8, "Cu": 15.1, "Ge": 13.1, "S": 26.7}}, "ground_state": {"method": "r²SCAN", "program": "our DFT code", "energy_above_hull_meV_per_atom": 53, "magnetic_order": "none"}, "notes_on_the_results": {"notes": ["The remaining notes are on the crystal's structure and ground state.", "The crystal lies 53 meV per atom above another structure of this formula, one from the Materials Project in space group P3_221."]}, "run_times": {"this_property": ["Our DFT code, r²SCAN single point with Bader charges (16 atoms, 120 k-points): 49 s on 4 vCPUs (AMD EPYC)."]}}